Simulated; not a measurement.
{"property": "how strain changes a point defect's energies", "host": "fcc Pt", "formula": "Pt", "defect": "Rh on a site of Pt", "symbol": "Rh_Pt", "method": "Plane-wave PAW DFT in our DFT code, in a supercell of 108 sites with 6×6×6 k-points, Methfessel–Paxton smearing of 0.2 eV and the defect's own symmetry, at 0 K and without vibrations, dispersion or spin–orbit coupling. It started on that site and was rattled and relaxed, and no other site was searched. PBEsol relaxed the atoms to 0.005 eV/Å without strain, and to 0.01 at each strain of the series. r²SCAN and RPBE each moved the atoms again, without strain. Each method has its own lattice and elastic constants, and its cutoff's middle is 390 eV in PBEsol, 570 eV in r²SCAN and 390 eV in RPBE. Each relaxed cell was searched for lower electronic states of that symmetry. A strained one starts from the unstrained structure and magnetic order, so another form may come lower under strain. Dipoles come from the stress less the perfect supercell's, averaged over the defect's own symmetry.", "known_error": "On about 4×4×4 k-points the main method (PBEsol, or RPBE in Fe, Co and Ni) missed 63 measured volumes of solutes and vacancies in elemental metals by just over 25% of their mean size on average, with every clear sign right, which narrowly fails a mark that was set beforehand. It was worst in iron and for both vacancies that were checked, whose contractions came out about twice the measured ones. No compound was checked. The series' departures from straight lines depend on the k-mesh, and are unsure.", "definitions": "Strain and stress are positive in tension. The conventional cell's a lies along x and its b in the plane of x and y, and tensors are listed as xx, yy, zz, yz, xz and xy. The elastic dipole is minus the formation energy's slope in the strain, with the atoms' chemical potentials fixed. The relaxation volume is that energy's slope in the pressure, where 1 Å³ is 6.24 meV/GPa. It's the crystal's change of volume at a fixed number of sites. An atom's listed neighbours are only its nearest, and may leave out bonds that are over about a tenth longer. Under biaxial strain the crystal is a film on the named plane with a free face, and under uniaxial stress a bar along the named direction with free sides, both by linear elasticity.", "notes": ["r²SCAN has no value for the defect, since the perfect supercell fell into another electronic state."], "host_crystal": {"space_group": "Fm-3m", "a_b_c_Å": {"PBEsol": [3.918, 3.918, 3.918], "r²SCAN": [3.94, 3.94, 3.94], "RPBE": [3.992, 3.992, 3.992]}, "volume_per_atom_Å3": {"PBEsol": 15.03, "r²SCAN": 15.29, "RPBE": 15.91}, "bulk_modulus_GPa": {"PBEsol": 288, "r²SCAN": 272, "RPBE": 231}, "elastic_constants_in_PBEsol_GPa": {"C11": 359, "C12": 253, "C44": 76}}, "structure_in_PBEsol": {"point_group_within_0.04_Å": "m-3m", "in_words": "One Rh has 12 Pt at 2.75 Å, and lies on a site of Pt, which in the perfect crystal has 12 neighbours at a mean 2.77 Å.", "nearest_atoms_Å": ["Rh 0.00 0.00 0.00", "Pt 1.95 1.95 0.00", "Pt 1.95 0.00 1.95", "Pt 1.95 0.00 -1.95", "Pt -1.95 1.95 0.00", "Pt -1.95 -1.95 0.00", "Pt 0.00 -1.95 -1.95", "Pt -1.95 0.00 1.95", "Pt 0.00 1.95 1.95", "Pt 0.00 -1.95 1.95", "Pt 1.95 -1.95 0.00", "Pt -1.95 0.00 -1.95", "Pt 0.00 1.95 -1.95"]}, "Bader_charges_and_volumes_in_PBEsol": "Rh +0.25 e and 13.3 Å³", "elastic_dipole_eV": {"PBEsol": [-2.7, -2.7, -2.7, 0.0, 0.0, 0.0], "RPBE": [-2.3, -2.3, -2.3, 0.0, 0.0, 0.0]}, "relaxation_volume_Å3": {"PBEsol": -1.5, "RPBE": -1.6}, "slopes_of_the_formation_energy": {"meV_per_%_of_biaxial_strain": {"(1 1 1)": {"PBEsol": 21, "RPBE": 17}}, "meV_per_%_of_strain_under_uniaxial_stress": {"[1 0 0]": {"PBEsol": 5, "RPBE": 4}}}, "agreement_of_the_methods": "Each of the defect's volumes and slopes has 2 methods. Of the 2 that aren't close to zero, they agree on every sign, and their range is a median 12% of the largest size. With PBEsol in VASP at 600 eV, on the same lattice, elastic constants and k-points, the relaxation volume of the defect is -1.4 Å³ against -1.5, which differs by 0% of the host's volume per atom. Its dipole's components change by up to 0.1 eV and its principal values by 0.1, of at most 2.7.", "series_in_PBEsol": {"hydrostatic_pressure": {"volume_change_%": [-1.5, 0.0, 1.5], "pressure_GPa": [4.5, 0.0, -4.13], "defect": {"change_in_formation_energy_meV": [-42, 0, 39], "mean_distance_from_Rh_to_its_12_nearest_Pt_Å": [2.739, 2.753, 2.767]}}, "biaxial_strain_on_(1 1 1)": {"strain_%": [-2.0, -1.0, 0.0, 1.0, 2.0], "stress_GPa": [-8.05, -3.65, 0.0, 3.17, 6.1], "volume_change_per_unit_strain": 0.78, "defect": {"change_in_formation_energy_meV": [-35, -19, 0, 23, 47], "mean_distance_from_Rh_to_its_12_nearest_Pt_Å": [2.739, 2.746, 2.753, 2.76, 2.767]}}, "uniaxial_stress_along_[1 0 0]": {"strain_%": [-1.0, 0.0, 1.0], "stress_GPa": [-1.44, 0.0, 1.56], "volume_change_per_unit_strain": 0.17, "defect": {"change_in_formation_energy_meV": [-4, 0, 5], "mean_distance_from_Rh_to_its_12_nearest_Pt_Å": [2.751, 2.753, 2.755]}}}, "run_times": ["PBEsol relaxation, in our DFT code (108 atoms): 59 s on 32 vCPUs (Intel Xeon).", "PBEsol relaxation and search for lower states of the perfect supercell, in our DFT code (108 atoms): 134 s on 32 vCPUs (AMD EPYC).", "PBEsol relaxation and search for lower states, in our DFT code (108 atoms): 396 s on 32 vCPUs (Intel Xeon).", "PBEsol relaxations and searches for lower states under strain of the perfect supercell, in our DFT code, 3 runs (108 atoms): 250 to 913 s each on 32 vCPUs (AMD EPYC).", "PBEsol relaxations and searches for lower states under strain, in our DFT code, 3 runs (108 atoms): 630 to 1,102 s each on 32 vCPUs (AMD EPYC).", "r²SCAN relaxation and search for lower states of the perfect supercell, in our DFT code (108 atoms): 487 s on 32 vCPUs (Intel Xeon).", "r²SCAN relaxation and search for lower states, in our DFT code (108 atoms): 1,830 s on 32 vCPUs (AMD EPYC).", "RPBE relaxation and search for lower states of the perfect supercell, in our DFT code (108 atoms): 155 s on 32 vCPUs (AMD EPYC).", "RPBE relaxation and search for lower states, in our DFT code (108 atoms): 215 s on 32 vCPUs (Intel Xeon)."]}